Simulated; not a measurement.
{"defect": "a vacancy of O", "passivant": "F", "place": "1.3 Å into the amorphous In₂O₃ from interface 1, amorphous In₂O₃ under amorphous HfO₂", "stack": "amorphous HfO₂ on amorphous In₂O₃", "series": ["the passivants of one O vacancy (at O91, a vacancy of O) in a stack of amorphous HfO₂ on amorphous In₂O₃, by the passivant", "F at the O vacancy of amorphous In₂O₃ in a stack of amorphous HfO₂ on amorphous In₂O₃, by its depth at interface 1, amorphous In₂O₃ under amorphous HfO₂"], "model": "The clean cell has 250 atoms and is 11.0 × 11.0 Å in the plane. It repeats 14 Å of amorphous In₂O₃ and 12 Å of amorphous HfO₂, with no vacuum. The periodic stack has 14 Å of amorphous In₂O₃ and 12 Å of amorphous HfO₂, with two abrupt interfaces and no hydrogen. Both glasses were melted and quenched together, with walls to keep their cations from mixing, on the learned potential NEP89, and then annealed on the learned potential PET-MAD, while a restraint kept the layers from polarising along the normal. This one was chosen from 8 that r²SCAN relaxed, by their energies, gaps, built-in fields and odd coordinations. r²SCAN aged it by keeping whichever of 420 local disturbances lowered it without ordering the glass further, and relaxed its atoms and its period at a fixed area. It is one model of many possible local structures.", "method": "Plane-wave PAW DFT in our DFT code, with waves that fade out about a cutoff of 510 eV and end at 561, the one k-point (¼, ¼, ¼) and 0.01 eV of Gaussian smearing. The meta-GGA r²SCAN and the screened hybrid HSE06 each relaxed all the atoms, at a fixed lattice. The learned potential PET-MAD, which knows no charge, relaxed 44 starts of the bare defect and 44 with the passivant, and proposed their forms. Rough neutral single points, and then the relaxed states' orbitals, suggested which charges could be stable with the Fermi level between about -0.3 and 3.6 eV on HSE06's scale below. No charge past ±4 was tried, nor past ±2 in a cell that differs from the clean one only by an O atom or an added H. r²SCAN relaxed the likeliest forms, and any that were built by rule, with the charge +2, +1 or 0 when bare and +1 or 0 with the passivant. In each charge that the bare defect or the passivated one held, it also relaxed any new form among the lowest two that another learned potential found from those forms and 32 or more distortions. For the bare and the passivated defect that search had two rounds, whose starts and forms are counted together, repeats included. The second had more and other distortions, and handed up to twice as many forms to r²SCAN. HSE06 relaxed the lowest of them, and further starts. Each charge's lowest state was then solved again with a free spin and a search for lower electronic states. A charge counts only if it stays at the defect, and its periodic images are removed by this study's own solution of Komsa and Pasquarello's model for layered dielectrics. The single points are only of the charges that HSE06 holds. So small a cell can't show a shallow level. A layer's band edges are calculated apart, in the same functional on a k-mesh, and lined up by the potential at its inner atoms. They are the bulk material's, and lack a thin layer's confinement, though a monolayer's are those of the lone sheet. A crystal's have r²SCAN's shift from spin–orbit coupling, which nothing else has, and a glass's lie in the tails of its bands. No energy has vibrations or temperature.", "known_errors": "Against 10 measured activation energies of H₂'s reaction with dangling bonds and of the H's loss, with zero-point terms, HSE06 was 0.35 eV off on average (16% of their size). That missed our marks, but beat predicting no change between like cases. The others' mean misses were: HISS 0.36 eV (17%), r²SCAN 0.39 eV (18%). At the Si and Ge of a channel, its barriers counted from H₂ in the gas were on average 0.33 eV too low (21%), and its energies to free an H atom 0.48 eV too high (18%). Some of the measured barriers count from H₂ dissolved in the oxide, which could move that first error by 0.1 eV (6%) either way. Those are all in Si, SiGe, SiC or SiO₂, and no other material's, passivant's or step's energy was checked. r²SCAN's anharmonic X–H stretches were on average 2.6% from 12 measured ones, some of them on free surfaces. That failed our check, as it did no better between like cases than predicting no change. Against 10 measured levels of dangling bonds at Si and SiC under SiO₂, HSE06 was 0.58 eV off on average (28% of the gap). That failed our check, as it did no better between like cases than predicting no change. On Si its +1/0 levels were on average 0.31 eV too low (28%), and its 0/−1 levels 0.13 eV too high (12%). On SiC those of a C adatom over a second-layer C, which may not be the measured centre, were 2.01 eV too high (62%). Against 46 measured levels of main-group defects in bulk crystals, placed in the middle of such stacks' channels, HSE06 gave a value for 43, and was 0.13 eV off on average (7% of the gap). That missed our marks, but beat predicting no change between like cases. Against 24 measured levels of transition metals placed likewise, HSE06 was 0.18 eV off on average (13% of the gap). That passed our check. Against 9 measured levels in insulators, which are less surely assigned, HSE06 gave a value for 7, and was 0.54 eV off on average (8% of the insulator's calculated gap), mostly too low. That missed our marks, but beat predicting no change between like cases. Against 36 measured valence offsets at insulators, HSE06 was 0.73 eV off on average (36% of their size), mostly too low. That missed our marks, but beat predicting no change between like cases. HSE06's isotropic hyperfine couplings were a median of 22% from 9 measured ones. That missed our marks, but beat predicting no change between like cases. A 4×4 k-mesh moved r²SCAN's formation energies of seven defects by up to 0.03 eV (about 1%) in a stack on Si that is 12 Å wide, and a Si vacancy's by 0.18 eV (about 5%) in one of 11 Å. The search for forms had one round unless the method says two, and it can miss a lower one, above all in a glass. After one round, a harder search put some charge over 0.1 eV lower in r²SCAN in 18 of 70 random defects, by 0.55 eV on average (19% of those formation energies) and up to 1.3. After two, a third round did so in 8 of 50 others, by 0.47 eV on average (23% of those formation energies) and up to 1.0. A state with fewer than two unpaired electrons had our DFT code's light search for lower electronic states, and its standard one lowered none of 180 such states. In 139 defects, VASP's r²SCAN levels on the same structures differed by 0.02 eV on average (0.8% of the first layer's HSE06 gap). In 73 cases drawn at random, a wider search from another seed found a passivated form over 0.1 eV lower in r²SCAN for 21, by up to 3.44 eV (74% of its binding energy). In 69 cases, VASP's r²SCAN binding energy on the same structures differed by 0.03 eV on average (0.5%).", "notes": ["The lone interstitial: In HSE06's charge −1 it brings the new bonds In3–F251, In5–F251, In12–F251, In28–O125 and In51–O61. Charge +1 is lower in part of the gap, with holes in a new bond between two of the stack's anions beside the F. At the valence edge only the ion is used, since such a glass can trap holes in that way by itself.", "Bare: In r²SCAN charge +2 lies 0.88 eV lower, by its relaxation alone, once the defect has moved to a site nearby, which isn't counted here.", "Bare: No vacancy was annealed. An ionic glass can close up around an ionised one, so charge +2 may reach lower forms, which would raise its levels. In two bulk cells of amorphous IGZO, anneals gained 0.5 to 0.9 eV, though much of that may have been the glass's own ageing.", "Bare: A level within about 1 eV of an edge of amorphous In₂O₃ may be that of a carrier which the glass traps by itself, beside the defect.", "Bare: At a level outside the gap of amorphous In₂O₃, one of the two charges would in time give its carrier to those bands. It stays at the defect here, since this thin cell's gap is wider or its own atoms hold it.", "With the passivant: Other charges were tried only in r²SCAN, which gave none that HSE06 took up. This cell can't show a shallow level.", "The interstitial F that some binding energies count from isn't at the named place in every charge. In HSE06 its charge −1 lies 3.2 Å into the amorphous In₂O₃."], "conventions": "Edges, levels and orbitals count from each functional's own valence edge of amorphous In₂O₃, where that layer comes nearest to the bare defect, though a lone interstitial inside that layer counts from the edge at its own place. A built-in field makes that edge vary with depth, which moves any energy that changes the charge. A binding energy is what it takes to remove the passivant, and a reaction energy is negative where passivation gives energy off. An energy at an edge or at mid-gap has the Fermi level there in amorphous In₂O₃, and each defect in its lowest held charge. Atoms keep their numbers in the clean stack, added ones follow those, and z runs across the layers. Each near atom is at its periodic image nearest the defect, so a bond may cross the cell's edge. An IAO charge is an atom's charge in our DFT code's intrinsic atomic orbitals.", "band_edges_eV": {"HSE06": {"amorphous In₂O₃": {"valence": 0.0, "conduction": 2.04}, "amorphous HfO₂": {"valence": -0.28, "conduction": 5.28}}, "HISS": {"amorphous In₂O₃": {"valence": 0.0, "conduction": 2.96}, "amorphous HfO₂": {"valence": -0.3, "conduction": 6.06}}, "TASK": {"amorphous In₂O₃": {"valence": 0.0, "conduction": 2.02}, "amorphous HfO₂": {"valence": -0.28, "conduction": 5.04}}, "r²SCAN": {"amorphous In₂O₃": {"valence": 0.0, "conduction": 1.12}, "amorphous HfO₂": {"valence": -0.27, "conduction": 4.17}}}, "binding_energy_eV": {"against a free F atom": {"at the valence edge": {"HSE06": 2.28, "HISS": 1.98, "r²SCAN": 3.42}, "at mid-gap": {"HSE06": 3.3, "HISS": 3.46, "r²SCAN": 3.98}, "at the conduction edge": {"HSE06": 4.32, "HISS": 4.95, "r²SCAN": 4.54}}}, "reaction_energy_at_mid-gap_eV": {"exchanging atoms with F₂ molecules": {"HSE06": -2.52, "HISS": -2.82, "r²SCAN": -3.12}}, "effect on the gap of amorphous In₂O₃": {"bare, it has the charge +2 across the gap, as a fixed charge or an ionised donor; with the passivant, it has the charge +1 across the gap, as a fixed charge or an ionised donor": ["HSE06", "HISS", "r²SCAN"]}, "lowest_held_charges_as_the_Fermi_level_rises_through_that_gap": {"bare": {"HSE06": ["+2"], "HISS": ["+2"], "TASK": ["+2"], "r²SCAN": ["+2"]}, "passivated": {"HSE06": ["+1"], "HISS": ["+1"], "r²SCAN": ["+1"]}}, "charge_transition_levels_eV": {"bare": {"+2/0": {"HSE06": 3.15, "HISS": 3.81, "TASK": 2.57}}, "passivated": "No deep level was found."}, "agreement_of_the_functionals": {"spread_of_the_binding_energy_at_mid-gap": "0.68 eV, or 21% of HSE06's binding energy", "all_give_the_reaction_with_the_elements_one_sign": true, "all_give_one_effect_on_the_gap": true}, "bare_at_mid-gap_in_HSE06": [{"charge": "+2", "net_spin_moment_mu_B": 0, "atoms": [{"atom": "In17", "bonds_angstrom": {"O203": 2.132, "O225": 2.165, "O120": 2.19, "O126": 2.198, "O102": 2.217, "O57": 2.23}, "iao_charge": 1.19, "iao_charge_in_the_clean_stack": 1.19}, {"atom": "Hf146", "bonds_angstrom": {"O126": 1.942, "O180": 2.008, "O106": 2.035, "O56": 2.131, "O60": 2.179, "O90": 2.222}, "iao_charge": 1.52, "iao_charge_in_the_clean_stack": 1.55}, {"atom": "In1", "bonds_angstrom": {"O90": 2.072, "O57": 2.076, "O70": 2.078, "O115": 2.222, "O225": 2.43}, "iao_charge": 1.21, "iao_charge_in_the_clean_stack": 1.2}, {"atom": "In18", "bonds_angstrom": {"O202": 2.022, "O112": 2.064, "O60": 2.129, "O115": 2.167, "O116": 2.238}, "iao_charge": 1.21, "iao_charge_in_the_clean_stack": 1.2}, {"atom": "In2", "bonds_angstrom": {"O54": 2.104, "O67": 2.138, "O223": 2.142, "O73": 2.243, "O216": 2.287, "O122": 2.348}, "iao_charge": 1.26, "iao_charge_in_the_clean_stack": 1.25}, {"atom": "O79", "bonds_angstrom": {"In8": 2.075, "In48": 2.116, "In4": 2.143}, "bond_angles_degrees": [100.4, 104.0, 132.1], "iao_charge": -0.82, "iao_charge_in_the_clean_stack": -0.79}, {"atom": "In8", "bonds_angstrom": {"O79": 2.075, "O112": 2.128, "O57": 2.179, "O64": 2.217, "O96": 2.372, "O115": 2.469}, "iao_charge": 1.24, "iao_charge_in_the_clean_stack": 1.21}, {"atom": "O239", "bonds_angstrom": {"In11": 2.07, "In5": 2.16, "In44": 2.166}, "bond_angles_degrees": [94.1, 118.6, 123.4], "iao_charge": -0.84, "iao_charge_in_the_clean_stack": -0.82}], "distances_across_the_defect_angstrom": {"In17–In1": 3.3, "In17–Hf146": 3.48, "In1–In18": 3.62, "Hf146–In1": 3.76, "Hf146–In18": 4.0, "In17–In18": 4.55}, "new_bonds_angstrom": {"In2–O216": 2.29, "In8–O64": 2.22, "In13–O174": 2.28, "In17–O57": 2.23, "In35–O101": 2.48, "In38–O225": 2.34, "In48–O122": 2.36}, "broken_bonds_angstrom": {"In2–O79": 3.14, "In8–O239": 3.13, "In13–O90": 2.62, "In46–O225": 3.26, "O129–Hf147": 3.09}, "largest_move_of_a_host_atom_angstrom": {"within 5 Å": 0.93, "beyond": 0.6}, "included_correction_for_periodic_images_eV": 0.1}], "passivated_in_HSE06": [{"charge": "+1", "net_spin_moment_mu_B": 0, "atoms": [{"atom": "F251", "bonds_angstrom": {"In17": 2.109, "Hf146": 2.262}, "bond_angles_degrees": [103.9], "iao_charge": -0.5}, {"atom": "In2", "bonds_angstrom": {"O54": 2.102, "O67": 2.128, "O223": 2.141, "O73": 2.243, "O216": 2.31, "O122": 2.348}, "iao_charge": 1.26, "iao_charge_in_the_clean_stack": 1.25}, {"atom": "O79", "bonds_angstrom": {"In8": 2.085, "In48": 2.114, "In4": 2.147}, "bond_angles_degrees": [99.6, 104.0, 130.6], "iao_charge": -0.82, "iao_charge_in_the_clean_stack": -0.79}, {"atom": "In8", "bonds_angstrom": {"O79": 2.085, "O57": 2.11, "O112": 2.147, "O64": 2.271, "O96": 2.324}, "iao_charge": 1.24, "iao_charge_in_the_clean_stack": 1.21}, {"atom": "O115", "bonds_angstrom": {"In18": 2.163, "In1": 2.209, "In7": 2.262}, "bond_angles_degrees": [106.3, 106.6, 133.3], "iao_charge": -0.81, "iao_charge_in_the_clean_stack": -0.81}, {"atom": "O239", "bonds_angstrom": {"In11": 2.056, "In44": 2.147, "In5": 2.151}, "bond_angles_degrees": [95.2, 121.2, 121.2], "iao_charge": -0.84, "iao_charge_in_the_clean_stack": -0.82}, {"atom": "In46", "bonds_angstrom": {"O120": 2.036, "O97": 2.043, "O64": 2.105, "O226": 2.122, "O57": 2.159}, "iao_charge": 1.24, "iao_charge_in_the_clean_stack": 1.23}, {"atom": "O225", "bonds_angstrom": {"In21": 2.129, "In17": 2.136, "In38": 2.357, "In1": 2.386}, "bond_angles_degrees": [85.0, 91.1, 93.8, 107.5, 122.4, 158.4], "iao_charge": -0.83, "iao_charge_in_the_clean_stack": -0.82}], "new_bonds_angstrom": {"In2–O216": 2.31, "In8–O64": 2.27, "In13–O174": 2.31, "In17–O57": 2.39, "In17–F251": 2.11, "In38–O225": 2.36, "In48–O122": 2.37, "Hf146–F251": 2.26}, "broken_bonds_angstrom": {"In2–O79": 3.08, "In8–O115": 2.55, "In8–O239": 3.14, "In46–O225": 3.3, "O129–Hf147": 3.05}, "largest_move_of_a_host_atom_angstrom": {"within 5 Å": 0.73, "beyond": 0.59}, "included_correction_for_periodic_images_eV": -0.01, "near_atoms_angstrom": {"F251": [0.0, 0.0, 0.0], "In17": [1.3, 1.62, -0.33], "Hf146": [1.0, -1.18, 1.65], "In18": [-1.94, -1.29, -0.74], "O60": [-0.87, -2.15, 0.89], "O57": [0.59, 0.75, -2.45], "O106": [-0.46, -0.11, 2.59], "In1": [1.31, -1.14, -2.01], "O126": [2.36, 0.19, 1.33], "O90": [1.78, -2.12, -0.23], "O112": [-2.18, -1.81], "O102": [2.93, 0.2], "O116": [-2.88, -0.25, 0.98], "O225": [2.88, 0.46, -1.19], "O115": [-0.71, -1.92, -2.4], "In29": [-2.37, 2.06, -0.35], "O203": [1.86, 2.72, 1.39], "In8": [-1.08, 0.28, -3.65], "O120": [1.52, 3.32, -1.7], "In38": [3.85, -1.37, -0.07], "In46": [1.52, 2.39, -3.51], "In44": [-4.04, 0.6, -2.89], "In21": [4.65, 1.64], "O64": [-0.3, 2.21, -4.55], "O239": [-3.66, -1.47, -3.3], "In7": [-1.5, -3.94, -3.06], "O79": [-0.27, -0.62, -5.35], "O96": [-2.93, 1.42, -4.47], "O97": [2.36, 1.21, -4.96], "In5": [-4.63, -3.02, -2.17], "In4": [1.21, -2.17, -5.54], "In48": [0.64, 1.07, -6.23], "O226": [2.38, 3.91, -4.71], "In11": [-4.09, -2.29, -5.14], "O67": [-0.94, 1.8, -7.38], "O223": [-3.47, -1.27, -6.84], "In2": [-2.04, 0.02, -7.79], "O122": [0.27, -0.28, -8.15], "O73": [-3.83, 1.36, -7.69], "O54": [-1.92, -1.72, -8.97], "O216": [-1.95, 0.94, -9.9]}}], "higher_forms_with_the_passivant": {"charge +1": {"r²SCAN": [{"eV_higher": 0.2, "net_spin_moment_mu_B": 0, "new_bonds_angstrom": {"In17–F251": 2.14, "Hf146–F251": 2.31}}]}}, "charges_tried_and_not_held_with_the_passivant": {"r²SCAN": {"0": "an electron lay in the stack's own empty states, wholly or in part"}}, "run_times": ["r²SCAN relaxation in our DFT code, 41 runs (249 to 251 atoms): 114 to 1,490 s each on 16 vCPUs (AMD EPYC, Intel Xeon).", "search of the defect's forms with the learned potential PET-MAD, 6 runs (249 to 251 atoms): 177 to 754 s each on 16 vCPUs (AMD EPYC).", "r²SCAN single point with a search for lower states in our DFT code, 6 runs (249 to 251 atoms): 163 to 282 s each on 32 vCPUs (AMD EPYC).", "r²SCAN rough single points on the proposed forms in our DFT code, 12 runs (249 to 251 atoms): 53 to 315 s each on 16 vCPUs (AMD EPYC, Intel Xeon).", "relaxations with a learned potential, and not DFT, 10 runs (249 to 251 atoms): 5 to 19 s each on one shared H100.", "HSE06 relaxation in our DFT code, 7 runs (249 to 251 atoms): 23 to 67 s each on one H200.", "HSE06 single point with a search for lower states in our DFT code, 6 runs (249 to 251 atoms): 55 to 62 s each on one H200.", "HSE06 relaxation in our DFT code, 5 runs (249 to 251 atoms): 25 to 104 s each on one H100.", "HISS single point with a search for lower states in our DFT code, 3 runs (249 to 250 atoms): 81 to 93 s each on one H200.", "TASK single point with a search for lower states in our DFT code, 3 runs (249 to 250 atoms): 154 to 286 s each on 32 vCPUs (AMD EPYC).", "HISS single point with a search for lower states in our DFT code (250 atoms): 95 s on one H100.", "HSE06 single point with a search for lower states in our DFT code (251 atoms): 63 s on one H100."]}